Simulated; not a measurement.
{"formula": "DySI", "space_group": "Pmmn", "property": "Seebeck coefficient against doping and temperature", "of": {"carriers": "holes"}, "method": {"name": "Boltzmann equation at a constant relaxation time, on HSE06's bands without spin–orbit coupling, as our own script fitted them to its levels and r²SCAN's", "program": "Our DFT code and BoltzTraP2 26.3.1", "known_error": "In our only tests with gaps over 1 eV in r²SCAN, on three oxides and TiCoSb, whose gaps reach 2.2 eV, it fell short of all 14 measured coefficients, typically by a third. Those tests were with spin–orbit coupling. Our checks add no k-points between the lines that a note describes, so a value can occasionally be off by several times what they show, above all where many bands cross near an edge, as in a supercell."}, "notes": ["Each mass is that of one parabolic band with as many holes and the same conductivity or Seebeck coefficient.", "The values without an axis are for grains of all orientations side by side.", "While one sign of carrier conducts, the coefficient depends on how the relaxation time changes with energy, and not on its length. The second set of values has scattering in proportion to the density of states, which in doped crystals missed measurements by more, nearly always falling short, and sometimes had the wrong sign.", "Doping only moves the Fermi level in the static crystal's bands, which is crude at 10²¹ per cm³. Phonon drag and polarons are left out, and whether the crystal can be so doped or so heated isn't calculated.", "The remaining notes are on the crystal's structure and ground state.", "Dy is calculated as trivalent, with its 4f electrons held in the core, so their moment and levels are left out. Its PAW file is pslibrary's, regenerated with an added f projector that was set by agreement with VASP.", "The gap in r²SCAN+rVV10 is usually too narrow, but the 4f levels that are left out, above all Pr's and Tb's, can really lie inside a wide gap, and make the real one narrower still.", "With spin–orbit coupling a gap in r²SCAN+rVV10 is usually too narrow, so it needn't be nearer the real one than the gap without.", "The ground state's values with spin–orbit coupling are our DFT code's without it, plus the changes that VASP finds in r²SCAN, since our DFT code can't add it with our PAW files that hold 4f electrons in the core."], "caution": "Some of these results are doubtful; see the notes after them.", "values": {"net_doping_per_cm3": [1e+18, 1e+19, 1e+20, 1e+21], "seebeck_coefficient_microvolt_per_K": {"300 K": [576, 378, 192, 57], "600 K": [672, 474, 279, 113], "900 K": [732, 534, 338, 160]}, "seebeck_coefficient_with_scattering_by_density_of_states_microvolt_per_K": {"300 K": [518, 322, 141, 16], "600 K": [608, 410, 217, 49], "900 K": [661, 463, 267, 86]}, "seebeck_coefficient_by_axis_microvolt_per_K": {"a": {"300 K": [570, 374, 188, 56], "600 K": [669, 471, 277, 114], "900 K": [734, 536, 340, 165]}, "b": {"300 K": [578, 381, 194, 61], "600 K": [677, 479, 285, 121], "900 K": [739, 541, 345, 167]}, "c": {"300 K": [579, 382, 194, 56], "600 K": [671, 473, 278, 107], "900 K": [725, 527, 331, 149]}}, "conductivity_over_relaxation_time_1e18_per_ohm_m_s": {"300 K": [0.033, 0.33, 3.2, 26], "600 K": [0.028, 0.28, 2.8, 22], "900 K": [0.023, 0.23, 2.3, 19]}, "conductivity_over_relaxation_time_by_axis_1e18_per_ohm_m_s": {"a": {"300 K": [0.041, 0.4, 3.8, 30], "600 K": [0.033, 0.33, 3.2, 26], "900 K": [0.027, 0.27, 2.7, 23]}, "b": {"300 K": [0.023, 0.23, 2.2, 18], "600 K": [0.02, 0.2, 1.9, 16], "900 K": [0.017, 0.17, 1.6, 14]}, "c": {"300 K": [0.036, 0.36, 3.6, 29], "600 K": [0.031, 0.31, 3.1, 25], "900 K": [0.025, 0.25, 2.5, 21]}}, "fermi_level_below_the_valence_band_top_eV": {"300 K": [-0.11, -0.05, 0.03, 0.16], "600 K": [-0.28, -0.16, -0.03, 0.14], "900 K": [-0.47, -0.29, -0.11, 0.1]}, "conductivity_mass_in_electron_masses": {"300 K": [0.85, 0.85, 0.88, 1.1], "600 K": [1.0, 1.0, 1.0, 1.3], "900 K": [1.2, 1.2, 1.2, 1.5]}, "seebeck_mass_in_electron_masses": {"300 K": [1.9, 1.9, 1.9, 1.9], "600 K": [2.0, 2.0, 2.0, 2.1], "900 K": [2.1, 2.1, 2.1, 2.2]}, "highest_power_factor_over_relaxation_time_1e10_W_per_m_K2_s": {"300 K": 13, "600 K": 31, "900 K": 49}, "doping_at_that_power_factor_per_cm3": {"300 K": 2e+20, "600 K": 5e+20, "900 K": 1e+21}, "seebeck_coefficient_at_that_power_factor_microvolt_per_K": {"300 K": 134, "600 K": 154, "900 K": 160}, "gap_of_these_bands_eV": 3.48}, "structure": {"origin_choice": 2, "cell": {"a": 4.158, "b": 5.33, "c": 9.15}, "sites": [["Dy", "2a", 0.25, 0.25, 0.1219], ["S", "2b", 0.25, 0.75, 0.0717], ["I", "2b", 0.25, 0.75, 0.6379]], "relaxed_in": "r²SCAN+rVV10", "starting_structure": "a calculated one from the Materials Project"}, "ground_state": {"method": "r²SCAN+rVV10", "program": "our DFT code", "energy_above_hull_meV_per_atom": 0, "magnetic_order_without_4f_moments": "none"}, "notes_on_the_results": {"notes": ["The bands are r²SCAN's, corrected by a fit to HSE06's own levels at 60 k-points. Near the edges the fit misses a point that is left out of it by about 2 meV, on average.", "The bands have a gap of 3.48 eV, against a gap of 2.96 eV in r²SCAN. The 4f electrons of Dy are held in the core. That leaves out their moments, which would scatter the carriers, and their levels, which may lie in the gap and trap them.", "Within 0.3 eV of their top, the valence bands have maxima at Γ (one valley), at a point near k = (0, 0.38, 0.5) (2 valleys), at a point near k = (0, 0.18, 0.25) (4 valleys, 0.22 eV lower) and at Γ (one valley, 0.23 eV lower). Here k is in the reciprocal axes of the conventional cell. Valleys with a barrier of under 15 meV between them count as one. Where two bands cross, the interpolation can make the crossing look like a valley.", "These bands leave out spin–orbit coupling, which our DFT code can't give with the PAW files that we made to hold 4f in the core. It would change the coefficient wherever it splits or moves a band's edge. In VASP's r²SCAN, the bands have a gap of 2.80 eV with it, and a gap of 2.98 eV without.", "The sums count the calculated bands' states within 1.2 eV of the band edges, with BoltzTraP2's limit on the Fermi function's argument (fd._FD_XMAX) set to 60. For the second set, our script finds the mean squared velocity at each energy in bins of 0.005 meV, on up to eight randomly shifted k-meshes.", "BoltzTraP2 interpolated the bands from 905 k-points that symmetry leaves distinct, and misses further points near the edges by about 1 meV. The crystal's lattice planes lie up to 9.1 Å apart, so each k-point near a band edge was put on a line of 12 across the zone, at right angles to those planes. As a check, the sums were repeated with lines of half as many, and with a Fourier series that is smoother from one line to the next, each time with other random shifts. That changes the given tables of Seebeck coefficients and conductivities by 1% or less, with a coefficient's size taken as at least 86 μV/K and at most 500.", "The highest power factor is sought among the dopings of 10¹⁷ to 10²¹ per cm³ that give the coefficient the carriers' own sign, and leave the Fermi level within 0.5 eV of the gap. At 900 K it is still rising at one of those limits.", "The remaining notes are on the crystal's structure and ground state.", "The ground state's band edges weren't searched for again with spin–orbit coupling, so its gap with that may be too wide."]}, "run_times": {"this_property": ["Our DFT code, r²SCAN single point, 2 runs (6 atoms): 4 s (48 k-points) and 6 s (180 k-points) on 4 vCPUs (AMD EPYC).", "Our DFT code, r²SCAN single point with band energies, 8 runs (6 atoms, 48 k-points): from 5 s (bands at 24 k-points) to 30 s (bands at 188 k-points) on 4 vCPUs, summing to 1.9 min.", "Our DFT code, r²SCAN single point with band energies (6 atoms, 48 k-points, bands at 261 k-points): 10 s on 16 vCPUs (Intel Xeon).", "Gaussian-process model of a hybrid's correction to the bands, 3 runs: 1 to 2 s each on 4 vCPUs (AMD EPYC), summing to 5 s.", "Our DFT code, HSE06 single point with band energies, 2 runs (6 atoms, 30 k-points, light settings): 95 s (bands at 20 k-points) and 2.6 min (bands at 28 k-points) on 16 vCPUs (Intel Xeon).", "Our DFT code, r²SCAN single point with band energies, 2 runs (6 atoms, 48 k-points): 39 s (bands at 231 k-points) and 47 s (bands at 232 k-points) on 16 vCPUs (Intel Xeon).", "BoltzTraP2, band interpolation and Boltzmann transport, 3 runs (6 atoms, 9 bands): from 20 s (713 irreducible k-points) to 29 s (905 irreducible k-points) on 4 vCPUs (AMD EPYC), summing to 76 s.", "BoltzTraP2, band interpolation and search for valleys (6 atoms, 9 bands, 448 irreducible k-points): 3 s on 4 vCPUs (AMD EPYC).", "Together these used 1.8 vCPU-hours."]}}